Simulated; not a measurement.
{"property": "energy of a planar fault", "host": "SiC", "host_structure": "zinc-blende", "fault": "inclusion of four hexagonally stacked layers on (1 1 1)", "series": ["The inclusion of four hexagonally stacked layers on (1 1 1) in zinc-blende crystals", "Planar faults in zinc-blende SiC"], "definition": "The energy is the excess over the perfect crystal, for each unit of the fault's area. The energy is the whole inclusion's, with both its faces.", "method": "r²SCAN, with plane waves and PAW, in a periodic cell of 44 atoms with no vacuum, and one fault in its 55 Å. The stacking defines the structure, so none was searched for. The atoms and the cell relaxed along the normal, keeping the threefold symmetry. The plane waves faded out smoothly about a cutoff of 390 eV, with Gaussian smearing of 0.01 eV, and energies are taken to zero width. It was relaxed on 9×9×1 k-points, and its energy is on 15×15×1. The DFT code's search for lower electronic states ran on each final structure, and included magnetic ones. HSE06, PBEsol and LDA repeated it as single points on r²SCAN's structures, at 390, 390 and 390 eV. The structures were scaled by 1.000 for PBEsol and 0.994 for LDA, which brings the pure host to that functional's own volume. HSE06 took the coarser mesh, and its energies add r²SCAN's change from that to the finer one. TASK gave band edges alone. There is no spin–orbit coupling, and no vibration or temperature. Neighbours are listed out to 2.30 Å, or to 1.22 times the nearest one's distance if that is more.", "known_errors": "Against measured intrinsic, I2 and single Shockley faults in 20 semiconductors, the median error was 10% (6 mJ/m²) in r²SCAN, 11% in HSE06, 18% in PBEsol and 29% in LDA. r²SCAN missed by a factor of 1.7 to 4.6 in ZnO, where it was low, and in GaN, InN, BeO, ZnS and ZnSe, where it was high. Other stackings' energies weren't checked. Cells half as long again moved 14 faults' energies by 1.2 mJ/m² (0.5%) on average, and at most by 9 (2.5%).", "fault_energy_mJ_per_m2": {"r2SCAN": 52.7, "HSE06": 32.6, "PBEsol": 18.7, "LDA": 22.8}, "agreement": "The methods agree on the sign. They span 34, or 107% of their mean size.", "band_edges": {"about": "These are one-electron levels of the repeated cell, with no exciton. Each shift is from the perfect crystal's edge, aligned by the atoms' potentials midway between faults, and a narrowing over the gap means that the bands overlap. r²SCAN looked for the edges at the crystal's valleys and along lines of the plane's zone, and the other functionals took its best k-points, which are in the cell's first two reciprocal vectors. A share is a level's within 6 Å of a fault's middle, where 23% of the atoms lie. A level that the fault binds weakly or repels depends on the faults' spacing, and on the field that their steps of potential leave between them. A shift away from the gap comes from the repetition, and a lone fault has none. Against 12 measured falls of an exciton's energy at stacking faults, HSE06's narrowing had a median error of 23% (0.03 eV). It was within 15% for six of seven faults in 4H-SiC and 78% too large for the (4,1) fault, and 31 to 52% too small in GaN, ZnO and GaAs. Other boundaries' levels weren't checked. Cells half as long again moved five narrowings by 0.02 eV (14%) on average, and more than doubled 3C-SiC's, which is polar.", "HSE06": {"perfect_gap_eV": 2.226, "narrowing_eV": 0.148, "last_filled_level": {"shift_eV": 0.146, "share_near_a_fault": 0.55, "k_in_the_plane": [0.0, 0.0]}, "first_empty_level": {"shift_eV": -0.002, "share_near_a_fault": 0.03, "k_in_the_plane": [0.5, 0.0]}}, "r2SCAN": {"perfect_gap_eV": 1.723, "narrowing_eV": 0.143, "last_filled_level": {"shift_eV": 0.14, "share_near_a_fault": 0.51, "k_in_the_plane": [0.0, 0.0]}, "first_empty_level": {"shift_eV": -0.003, "share_near_a_fault": 0.03, "k_in_the_plane": [0.5, 0.0]}}, "TASK": {"perfect_gap_eV": 1.994, "narrowing_eV": 0.168, "last_filled_level": {"shift_eV": 0.159, "share_near_a_fault": 0.48, "k_in_the_plane": [0.0, 0.0]}, "first_empty_level": {"shift_eV": -0.01, "share_near_a_fault": 0.03, "k_in_the_plane": [0.5, 0.0]}}, "agreement_on_the_narrowing": "The methods agree on the sign. They span 0.025, or 16% of their mean size."}, "rise_in_an_electron's_potential_energy_across_the_fault_towards_the_cation_face_eV": {"r2SCAN": 0.501, "HSE06": 0.505, "PBEsol": 0.488, "LDA": 0.489}, "at_the_fault_r2SCAN": {"energy_for_each_cell_of_the_plane_meV": 27.0, "area_of_that_cell_ang2": 8.22, "on_the_coarser_mesh_mJ_per_m2": 52.7, "expansion_along_the_normal_ang": 0.035, "before_relaxing_mJ_per_m2": 56.7, "layers_by_cubic_or_hexagonal_stacking": "ccccccccchhhhccccccccc", "nearest_inequivalent_atoms": [{"element": "C", "height_ang": -5.36, "stacking": "cubic", "neighbours_ang": "4 Si at 1.888", "bader_charge_e": -2.89}, {"element": "Si", "height_ang": -4.73, "stacking": "hexagonal", "neighbours_ang": "4 C at 1.889", "bader_charge_e": 2.88}, {"element": "C", "height_ang": -2.84, "stacking": "hexagonal", "neighbours_ang": "3 Si at 1.887, 1 Si at 1.892", "bader_charge_e": -2.89}, {"element": "Si", "height_ang": -2.21, "stacking": "hexagonal", "neighbours_ang": "3 C at 1.887, 1 C at 1.892", "bader_charge_e": 2.89}, {"element": "C", "height_ang": -0.32, "stacking": "hexagonal", "neighbours_ang": "4 Si at 1.889", "bader_charge_e": -2.89}, {"element": "Si", "height_ang": 0.32, "stacking": "hexagonal", "neighbours_ang": "4 C at 1.889", "bader_charge_e": 2.89}, {"element": "C", "height_ang": 2.21, "stacking": "hexagonal", "neighbours_ang": "4 Si at 1.889", "bader_charge_e": -2.89}, {"element": "Si", "height_ang": 2.84, "stacking": "hexagonal", "neighbours_ang": "4 C at 1.889", "bader_charge_e": 2.89}, {"element": "C", "height_ang": 4.73, "stacking": "hexagonal", "neighbours_ang": "3 Si at 1.886, 1 Si at 1.892", "bader_charge_e": -2.89}, {"element": "Si", "height_ang": 5.36, "stacking": "cubic", "neighbours_ang": "4 C at 1.886", "bader_charge_e": 2.9}]}, "perfect_crystal_r2SCAN": {"space_group": "F-43m (216)", "unstrained_cell_to_which_the_indices_refer": {"a_ang": 4.356, "b_ang": 4.356, "c_ang": 4.356, "alpha": 90.0, "beta": 90.0, "gamma": 90.0}, "bulk_modulus_at_fixed_shape_and_sites_GPa": 227, "unstrained_gap_eV": 1.72, "atoms": [{"element": "C", "neighbours_ang": "4 Si at 1.886", "bader_charge_e": -2.89}, {"element": "Si", "neighbours_ang": "4 C at 1.886", "bader_charge_e": 2.89}]}, "structure_r2SCAN": {"space_group": "P3m1 (156)", "cell_ang": [[3.08, 0.0, 0.0], [1.54, 2.668, 0.0], [0.0, 0.0, 55.369]], "atoms_ang": ["Si 0.000 0.000 -0.018", "C 0.000 0.000 1.869", "Si 3.080 1.779 2.497", "C 3.080 1.779 4.385", "Si 1.540 0.889 5.012", "C 1.540 0.889 6.900", "Si 0.000 0.000 7.527", "C 0.000 0.000 9.415", "Si 3.080 1.779 10.043", "C 3.080 1.779 11.930", "Si 1.540 0.889 12.558", "C 1.540 0.889 14.446", "Si 0.000 0.000 15.073", "C 0.000 0.000 16.961", "Si 3.080 1.779 17.589", "C 3.080 1.779 19.476", "Si 1.540 0.889 20.103", "C 1.540 0.889 21.991", "Si 0.000 0.000 22.623", "C 0.000 0.000 24.515", "Si 1.540 0.889 25.147", "C 1.540 0.889 27.038", "Si 0.000 0.000 27.671", "C 0.000 0.000 29.562", "Si 1.540 0.889 30.195", "C 1.540 0.889 32.086", "Si 0.000 0.000 32.713", "C 0.000 0.000 34.600", "Si 3.080 1.779 35.228", "C 3.080 1.779 37.116", "Si 1.540 0.889 37.743", "C 1.540 0.889 39.631", "Si 0.000 0.000 40.259", "C 0.000 0.000 42.146", "Si 3.080 1.779 42.774", "C 3.080 1.779 44.662", "Si 1.540 0.889 45.289", "C 1.540 0.889 47.177", "Si 0.000 0.000 47.805", "C 0.000 0.000 49.692", "Si 3.080 1.779 50.320", "C 3.080 1.779 52.208", "Si 1.540 0.889 52.835", "C 1.540 0.889 54.723"]}, "run_times": ["r²SCAN relaxation of the perfect crystal, in the DFT code (2 atoms): 8 s on 8 vCPUs (AMD EPYC).", "r²SCAN relaxation of a fault, with single points of it and of the perfect crystal, in the DFT code (44 atoms): 195 s on 16 vCPUs (Intel Xeon).", "HSE06 single points on r²SCAN's structures, in the DFT code (44 atoms): 247 s on 16 vCPUs (AMD EPYC).", "PBEsol search for the perfect crystal's volume, in the DFT code (2 atoms): 3 s on 8 vCPUs (AMD EPYC).", "PBEsol single points on r²SCAN's structures, in the DFT code (44 atoms): 60 s on 16 vCPUs (Intel Xeon).", "LDA search for the perfect crystal's volume, in the DFT code (2 atoms): 4 s on 8 vCPUs (AMD EPYC).", "LDA single points on r²SCAN's structures, in the DFT code (44 atoms): 54 s on 16 vCPUs (AMD EPYC).", "TASK single points on r²SCAN's structures, in the DFT code (44 atoms): 164 s on 16 vCPUs (Intel Xeon)."]}